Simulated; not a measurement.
{"formula": "YbB6", "space_group": "Pm-3m", "property": "sound speeds, the Debye temperature, and rough estimates of the thermal conductivity", "method": {"name": "Christoffel's equation for sound, starting from the crystal as relaxed in vdW-DF-cx", "program": "VASP 6.6.1", "run_in": "vdW-DF-cx", "by_quantity": ["Debye temperature, longitudinal speed of sound, transverse speed of sound: vdW-DF-cx, from the elastic constants"], "in_general": "The elastic constants, from strained cells in the ground state's own method, give the speeds and the Debye temperature. Cahill's model gives the conductivity of a glass, and Slack's formula a rough one for the crystal, with no scattering calculated and the anharmonicity guessed from Poisson's ratio. In our test on 51 measured crystals, with r²SCAN's elastic constants, Slack's was typically off by a factor of 2.6, either way. The ground state's own program gives the stresses. Our own scripts fit the elastic constants to them, and apply the published formulas."}, "values": {"longitudinal_sound_speed_of_a_polycrystal_in_km/s": 6.78, "shear_sound_speed_of_a_polycrystal_in_km/s": 3.72, "Debye_mean_of_the_sound_speeds_in_km/s": 3.72, "highest_sound_speed_in_any_direction_in_km/s": 8.86, "lowest_sound_speed_in_any_direction_in_km/s": 2.42, "acoustic_impedance_of_a_polycrystal_in_MRayl": 38.6, "Debye_temperature_from_the_elastic_constants_in_K": 515, "least_lattice_thermal_conductivity_at_300_K_by_Cahill's_model_in_W/(m_K)": 1.36, "lattice_thermal_conductivity_at_300_K_by_Slack's_formula_in_W/(m_K)": null}, "structure": {"cell": {"a": 4.111}, "sites": [["Yb", "1a", 0, 0, 0], ["B", "6f", 0.1996, 0.5, 0.5]], "relaxed_in": "vdW-DF-cx", "starting_structure": "a calculated one from the Materials Project"}, "notes_on_the_results": {"notes": ["Sound, from the elastic constants by VASP's vdW-DF-cx: in a polycrystal 6.78 km/s lengthwise and 3.72 in shear, from a bulk modulus of 157 GPa, a shear modulus of 78.6 GPa and a density of 5.69 g/cm³. Its acoustic impedance is 38.6 MRayl.", "The three waves' speeds in km/s are 8.86, 2.42 and 2.42 along a. Over all directions they range from 2.42 to 8.86.", "Debye temperature: 515 K, from a mean speed of 3.72 km/s, which is over the single crystal's directions and weights the slowest waves most.", "Cahill's model gives 1.36 W/(m K) at 300 K for the conductivity that its lattice would have as a glass, which is roughly the least that it could have.", "In vdW-DF-cx it is a metal, whose electrons carry and scatter heat, so Slack's estimate is left out."]}, "run_times": {"this_calculation": ["The learned potential PET-OMat, finite-difference Hessian to precondition DFT's relaxation, 2 runs (7 atoms): 9 s each on 4 vCPUs (Intel Xeon).", "VASP, vdW-DF-cx relaxation in a fixed cell for the elastic constants, 2 runs (7 atoms, 17×17×17 k-mesh, 4 steps): 8.8 to 12 min each on 16 vCPUs.", "Together these used 5.5 vCPU-hours."]}}